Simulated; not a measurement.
{"formula": "CrWO4", "space_group": "Pc", "property": "a calculation that gave no result", "of": {"calculation": "magnetocrystalline anisotropy", "settings": {"functional": "r2SCAN", "self-consistent": false}}, "method": {"name": "magnetocrystalline anisotropy, for the crystal as relaxed in r²SCAN+U (U = 1 eV on Cr and 3 eV on W)", "program": "dft"}, "notes": ["The remaining notes are on the crystal's structure and ground state.", "The gap in r²SCAN+U may be too narrow, but a U on Mo or W can also open a gap in a crystal that is really a metal.", "The magnetic orders were compared without spin–orbit coupling, which is strong on W, and can change which is lowest.", "r²SCAN+U can choose the wrong magnetic order, or give one to a crystal that really has none.", "With a U, an order of the d orbitals can distort a crystal far more than it really does."], "caution": "The crystal's structure or ground state is in some doubt; see the notes after the results.", "structure": {"cell": {"a": 4.561, "b": 5.525, "c": 5.056, "beta": 90.84}, "sites": [["Cr", "2a", 0, 0.1465, 0], ["W", "2a", 0.4986, 0.3367, 0.5098], ["O", "2a", 0.2241, 0.1181, 0.3355], ["O", "2a", 0.2654, 0.3849, 0.8318], ["O", "2a", 0.7191, 0.38, 0.1716], ["O", "2a", 0.767, 0.1234, 0.6585]], "relaxed_in": "r²SCAN+U (U = 1 eV on Cr and 3 eV on W)", "starting_structure": "a calculated one from the Open Quantum Materials Database"}, "ground_state": {"method": "r²SCAN+U", "program": "dft", "energy_above_hull_meV_per_atom": 47, "magnetic_order": "ferromagnetic", "kind_of_order_is_decided_in_this_method": false}, "notes_on_the_results": {"notes": ["The anisotropy is not settled, since the spins' response to spin–orbit coupling comes out unstable. An unstable response may be the method's fault, or the calculated collinear order may be no minimum.", "The remaining notes are on the crystal's structure and ground state.", "The crystal's structure is within 0.1 Å of space group P2/c.", "The crystal's relaxation began in space group P2/c with 12 atoms in the primitive cell, and didn't keep that symmetry.", "The crystal lies 47 meV per atom above another structure of this formula, one from the Materials Project in space group Cmmm.", "The magnetic order is undecided, since the lowest states are too close to rank with confidence.", "The gap depends on the order: in r²SCAN+U and on the same k-points, another state, with opposed spins and no net moment, has a gap that is 0.67 eV wider.", "A U works against bonds between atoms of Mo or W, and favours moments in their place. In this crystal, atoms of Mo or W have moments, and their polyhedra share edges or faces. Not all such neighbours really bond. But if these do, their moments, their couplings and the gap may be false, and a form with shorter bonds may be more stable. An oxide may also seem much more stable than it is: of 36 with such moments, the U lowered the energy above the hull in 28, and by over 100 meV per atom in 11."]}, "run_times": {"this_calculation": ["r²SCAN single point with force-theorem magnetic anisotropy, stopped by an error, 3 runs (12 atoms, 108 k-points, spin-polarised): 36 to 69 s each on 16 vCPUs (Intel Xeon), summing to 2.5 min."]}}